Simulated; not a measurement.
{"formula": "Y2C", "space_group": "R-3m", "property": "dilute substitutional solute", "of": {"solute": "Al"}, "method": {"name": "r²SCAN+rVV10 supercell, relaxed in a fixed cell and corrected for its strain", "program": "dft", "known_error": "In pure non-magnetic metals, plain r²SCAN missed 22 measured heats of solution by 0.13 eV on average and up to 0.5, 32 changes of volume by 0.6 Å³ and up to 3.8, with transition metals' the worst, and 18 bindings with a vacancy by 0.07 eV and up to 0.2, and all three heats at saturation were 0.3 to 0.7 eV too high; no compound was checked; no magnet was checked in this functional."}, "notes": ["One atom of Al took the place of one of Y or C in a ferromagnetic supercell of 48 atoms that repeats every 10.3 Å, and the atoms were relaxed in the fixed cell. Each of two unlike sites was calculated.", "No site between the atoms was calculated. Each relaxation kept its starting symmetry, so a lower form with less would have been missed. Zero-point motion and the entropy of vibrations are left out."], "caution": "The crystal's structure or ground state is in some doubt; see the notes after the results.", "values": {"replaces": "Y", "heat_of_solution_from_its_element_eV": 0.45, "chemical_potential_of_the_replaced_atom_for_that_heat_from_its_element_eV": -0.33, "heat_of_solution_at_saturation_eV": 1.55, "change_of_volume_Å3_per_solute_atom": -11.8}, "structure": {"cell": {"a": 3.609, "c": 18.311}, "sites": [["Y", "6c", 0, 0, 0.2601], ["C", "3a", 0, 0, 0]], "relaxed_in": "r²SCAN+rVV10", "starting_structure": "a measured one from the Crystallography Open Database"}, "ground_state": {"method": "r²SCAN+rVV10", "program": "dft", "energy_above_hull_meV_per_atom": 0, "magnetic_order": "ferromagnetic"}, "notes_on_the_results": {"notes": ["Its heat of solution on Y is 0.45 eV, counted from fcc Al (space group Fm-3m). That is for the growth of the host that favours the solute most, with a chemical potential, counted from the element at 0 K, of −0.33 eV for Y, in equilibrium with solid Y₃C₄ from the Materials Project. It would be 1.91 eV on C, in the growth that favours each. So those differences aren't site preferences. In a growth in which the host is poorest in Y, the Al prefers the site of Y to that of C by 2.12 eV. In a growth in which the host is poorest in C, the Al prefers the site of Y to that of C by 1.13 eV. At saturation the heat on Y is 1.55 eV, with chemical potentials, counted from the elements at 0 K, of −1.10 eV for Al and −0.33 eV for Y, in equilibrium with solid Y₃C₄ from the Materials Project and solid Y₃AlC from the Materials Project. The higher that is, the less dissolves.", "Relaxing moves the nearest atoms: 3 C by 0.06 Å inwards on average. By the cell's stress and the host's bulk modulus, each atom of Al would shrink the crystal by 11.8 Å³, or 52% of a mean atom's volume. For the fixed cell's strain, 0.02 eV has been taken off its energy there. The Al has next to no moment. It changes the crystal's net moment by +0.52 μB.", "The remaining notes are on the crystal's structure and ground state.", "Learned potentials relaxed some other structures of this formula and put them higher, and DFT didn't calculate them, so one may still be lower.", "DFT often gives a metal weak moments that the real one lacks, so this one's may not be real."]}, "run_times": {"this_property": ["Choice of a supercell: 3 s on 16 vCPUs (AMD EPYC).", "r²SCAN+rVV10 single point, 3 runs (3 atoms, 2,048 k-points, spin-polarised): 19 to 20 s each on 4 vCPUs (AMD EPYC), summing to 58 s.", "r²SCAN+rVV10 single point, 2 runs (48 atoms, 128 k-points, spin-polarised): 3.3 to 7.1 min each on 16 vCPUs (AMD EPYC).", "r²SCAN+rVV10 relaxation in a fixed cell, 4 runs (48 atoms, 3×3×3 k-mesh, spin-polarised): from 74 s (5 steps) to 3.9 min (4 steps) on 16 vCPUs (AMD EPYC), summing to 9.4 min.", "Together these used 5.4 vCPU-hours.", "Its runs, timed or not, include those on the perfect crystal, but not any shared ones behind its elements' energies and its competing phases."]}}